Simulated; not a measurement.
{"formula": "LuWO4Cl", "space_group": "P-1", "property": "Seebeck coefficient against doping and temperature", "of": {"carriers": "electrons"}, "method": {"name": "Boltzmann equation at a constant relaxation time, on r²SCAN's bands with spin–orbit coupling", "program": "The DFT code and BoltzTraP2 26.3.1", "known_error": "In our only tests with gaps over 1 eV in r²SCAN, on three oxides and TiCoSb, whose gaps reach 2.2 eV, it fell short of all 14 measured coefficients, typically by a third."}, "notes": ["BoltzTraP2 interpolated the bands from 360 k-points that symmetry leaves distinct, and misses further points near the edges by about 2 meV.", "Each mass is that of one parabolic band with as many electrons and the same conductivity or Seebeck coefficient.", "The values without an axis are for grains of all orientations side by side. In so low a symmetry the axes are the conductivity's principal ones, which are found anew at each doping and temperature.", "While one sign of carrier conducts, the coefficient depends on how the relaxation time changes with energy, and not on its length. The second set of values has scattering in proportion to the density of states, which in doped crystals missed measurements by more, nearly always falling short, and sometimes had the wrong sign.", "The highest power factor is sought among the dopings of 10¹⁷ to 10²¹ per cm³ that give the coefficient the carriers' own sign, and leave the Fermi level within 0.5 eV of the gap.", "Doping only moves the Fermi level in the static crystal's bands, which is crude at 10²¹ per cm³. Phonon drag and polarons are left out, and whether the crystal can be so doped or so heated isn't calculated.", "The remaining notes are on the crystal's structure and ground state.", "In a wide-gap oxide of Ti, V, Nb, Ta, Mo or W, the gap in r²SCAN is typically 0 to 15% below the measured edge of absorption, by our tests."], "values": {"net_doping_per_cm3": [1e+18, 1e+19, 1e+20, 1e+21], "seebeck_coefficient_microvolt_per_K": {"300 K": [-568, -370, -184, -62], "600 K": [-669, -471, -278, -117], "900 K": [-733, -534, -338, -158]}, "seebeck_coefficient_with_scattering_by_density_of_states_microvolt_per_K": {"300 K": [-511, -315, -134, 14], "600 K": [-599, -401, -206, -32], "900 K": [-657, -459, -262, -77]}, "seebeck_coefficient_by_axis_microvolt_per_K": {"best conducting": {"300 K": [-568, -371, -183, -55], "600 K": [-665, -467, -274, -114], "900 K": [-729, -531, -335, -157]}, "second": {"300 K": [-569, -372, -186, -68], "600 K": [-673, -475, -282, -118], "900 K": [-734, -536, -340, -158]}, "third": {"300 K": [-565, -368, -182, -67], "600 K": [-672, -474, -281, -120], "900 K": [-737, -539, -343, -162]}}, "conductivity_over_relaxation_time_1e18_per_ohm_m_s": {"300 K": [0.016, 0.16, 1.5, 11], "600 K": [0.012, 0.12, 1.2, 8.8], "900 K": [0.0088, 0.087, 0.85, 6.8]}, "conductivity_over_relaxation_time_by_axis_1e18_per_ohm_m_s": {"best conducting": {"300 K": [0.022, 0.22, 2.2, 15], "600 K": [0.017, 0.17, 1.7, 12], "900 K": [0.012, 0.12, 1.2, 9.3]}, "second": {"300 K": [0.015, 0.15, 1.5, 11], "600 K": [0.012, 0.12, 1.2, 8.8], "900 K": [0.0086, 0.086, 0.84, 6.8]}, "third": {"300 K": [0.01, 0.1, 0.97, 7.1], "600 K": [0.0078, 0.078, 0.76, 5.7], "900 K": [0.0057, 0.056, 0.55, 4.5]}}, "fermi_level_above_the_conduction_band_bottom_eV": {"300 K": [-0.11, -0.04, 0.03, 0.16], "600 K": [-0.28, -0.16, -0.03, 0.13], "900 K": [-0.48, -0.31, -0.12, 0.08]}, "conductivity_mass_in_electron_masses": {"300 K": [1.8, 1.8, 1.8, 2.5], "600 K": [2.3, 2.3, 2.4, 3.2], "900 K": [3.2, 3.2, 3.3, 4.1]}, "seebeck_mass_in_electron_masses": {"300 K": [1.8, 1.8, 1.8, 2.1], "600 K": [1.9, 2.0, 2.0, 2.2], "900 K": [2.1, 2.1, 2.1, 2.2]}, "highest_power_factor_over_relaxation_time_1e10_W_per_m_K2_s": {"300 K": 5.5, "600 K": 13, "900 K": 17}, "doping_at_that_power_factor_per_cm3": {"300 K": 2e+20, "600 K": 5e+20, "900 K": 8e+20}, "seebeck_coefficient_at_that_power_factor_microvolt_per_K": {"300 K": -138, "600 K": -156, "900 K": -175}, "gap_of_these_bands_eV": 3.84}, "structure": {"cell": {"a": 5.891, "b": 6.51, "c": 6.862, "alpha": 73.56, "beta": 76.96, "gamma": 70.64}, "sites": [["Lu", "2i", 0.2422, 0.2008, 0.3679], ["W", "2i", 0.3814, 0.3561, 0.7644], ["O", "2i", 0.0909, 0.5218, 0.701], ["O", "2i", 0.3594, 0.252, 0.0319], ["O", "2i", 0.4182, 0.4749, 0.3116], ["O", "2i", 0.4746, 0.1294, 0.6313], ["Cl", "2i", -0.0015, 0.0329, 0.7293]], "relaxed_in": "r²SCAN", "starting_structure": "a calculated one from the Materials Project"}, "ground_state": {"method": "r²SCAN", "program": "dft", "energy_above_hull_meV_per_atom": 0, "magnetic_order": "none"}, "notes_on_the_results": {"notes": ["The bands have a gap of 3.84 eV, against a gap of 3.87 eV without spin–orbit coupling.", "Within 0.3 eV of their bottom, the conduction bands have minima at the zone-boundary point k = (0, 0, 0.5) (one valley), at a point near k = (0.32, −0.13, 0.15) (2 valleys, 0.19 eV higher) and at the zone-boundary point k = (0.5, 0, 0.5) (one valley, 0.28 eV higher). Here k is in the reciprocal axes of the conventional cell. Valleys with a barrier of under 15 meV between them count as one."]}, "run_times": {"this_property": ["r²SCAN+SOC single point with band energies, 3 runs (14 atoms, 48 k-points): from 49 s (bands at 98 k-points) to 67 s (bands at 151 k-points) on 16 vCPUs (Intel Xeon), summing to 2.9 min.", "BoltzTraP2, band interpolation and Boltzmann transport (14 atoms, 12 bands, 360 irreducible k-points): 3 s on 4 vCPUs (AMD EPYC).", "BoltzTraP2, band interpolation and search for valleys (14 atoms, 12 bands, 360 irreducible k-points): 1 s on 4 vCPUs (AMD EPYC).", "Together these used 46 vCPU-minutes."]}}